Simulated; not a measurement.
{"formula": "Sc6Pd5Cu", "space_group": "Immm", "property": "Bader charges", "method": {"name": "r²SCAN, with Bader's analysis of the density", "program": "our DFT code", "known_error": "In our tests on over 100 crystals, our DFT code's and VASP's mean charges of an element differed by 0.01 e in the median, and by about 0.3 e at most, in perchlorates, where our DFT code's match a calculation with all the electrons."}, "notes": ["Sites are numbered by element in the order of the structure's list, and are given only where an element's atoms differ by 0.05 e or more.", "A Bader charge is not an oxidation state: in a salt it's usually smaller, and in an alloy it also counts how the atoms share the space.", "Our own script averages the atoms' charges, and gives any maximum of the density on a bond between two like atoms of a non-metal or metalloid to those atoms.", "Electrons between the atoms, as in an electride, count as an atom's unless the density has a maximum there."], "structure": {"cell": {"a": 4.64, "b": 6.588, "c": 13.921}, "sites": [["Sc", "4g", 0, 0.2518, 0], ["Sc", "8l", 0, 0.2491, 0.3345], ["Pd", "2b", 0, 0.5, 0.5], ["Pd", "4i", 0, 0, 0.1685], ["Pd", "4j", 0.5, 0, 0.3336], ["Cu", "2c", 0.5, 0.5, 0]], "relaxed_in": "r²SCAN", "starting_structure": "a calculated one from the Alexandria database"}, "values": {"mean_charges_e": {"Sc": 1.58, "Pd": -1.65, "Cu": -1.24}, "charges_of_unlike_sites_e": {"Pd1": -1.71, "Pd2": -1.59, "Pd3": -1.69}, "mean_basin_volumes_Å3": {"Sc": 11.0, "Pd": 25.1, "Cu": 21.1}}, "ground_state": {"method": "r²SCAN", "program": "our DFT code", "energy_above_hull_meV_per_atom": 1, "magnetic_order": "none"}, "run_times": {"this_property": ["Our DFT code, r²SCAN single point with Bader charges (12 atoms, 432 k-points): 14 s on 16 vCPUs (AMD EPYC)."]}}